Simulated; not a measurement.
{"formula": "Hf2Ru3Sn", "space_group": "P4/mmm", "property": "relaxed structure and formation energy", "method": {"name": "r²SCAN", "program": "dft", "known_error": "On alloys and other crystals with few anions or none in our tests, it missed measured formation enthalpies by 0.05 eV per atom and volumes by 1.5% on average. Its competing phases and elements may have used any of our builds. Put on one zero, their energies agreed within 0.13 meV per atom in nine of ten, but about one magnetic run in fifty ended in another state."}, "notes": ["A learned potential took the relaxation's first steps, and DFT finished it. No distortion of lower symmetry was looked for, except any that an order of spins or orbitals brings, so the crystal may be unstable against one.", "The values with spin–orbit coupling rest on a further run, with no atom moved. All the others leave it out.", "The hull is built from a list of measured and predicted phases of these elements, in the same method. Most of those were relaxed by a learned potential and then loosely by DFT, which in a few left the potential's cell as it was.", "In our tests the cohesive energies of 22 transition metals missed by 0.4 eV per atom on average, and a compound carries its elements' errors in proportion.", "A label such as Ru1 counts that element's sites, in the structure's order.", "The formation energy is relative to hcp Hf, hcp Ru and grey Sn.", "Our list of phases has no other structure of this formula, so none was compared.", "r²SCAN puts grey tin, the reference for Sn, about 0.1 eV per atom too far below white tin, the metal (against the real difference in Mehl et al., arXiv:2010.07168). So a metal's formation energy can be about 0.1 eV too high for each Sn atom, as our fit to measured intermetallics also finds, with a wide scatter. That changes its energy above the hull only where elemental Sn is a competing phase."], "caution": "Some of these results are doubtful; see the notes after them.", "structure": {"cell": {"a": 3.242, "c": 9.534}, "sites": [["Hf", "2g", 0, 0, 0.1696], ["Ru", "1c", 0.5, 0.5, 0], ["Ru", "2h", 0.5, 0.5, 0.3341], ["Sn", "1b", 0, 0, 0.5]], "relaxed_in": "r²SCAN", "before_relaxation": {"source": "a calculated one from the Alexandria database", "space_group": "P4/mmm", "cell": {"a": 3.258, "c": 9.593}, "sites": [["Hf", "2g", 0, 0, 0.1691], ["Ru", "1c", 0.5, 0.5, 0], ["Ru", "2h", 0.5, 0.5, 0.3332], ["Sn", "1b", 0, 0, 0.5]]}}, "values": {"formation_energy_eV_per_atom": -0.651, "energy_above_hull_meV_per_atom": 92, "cohesive_energy_eV_per_atom": 6.46, "band_gap_eV": 0.0, "states_at_fermi_level_per_eV_per_atom": 0.23, "unenhanced_sommerfeld_coefficient_mJ_per_K2_per_mol_of_atoms": 0.54, "density_g_per_cm3": 12.91, "volume_Å3_per_atom": 16.7, "magnetic_order": "none", "formation_energy_with_spin_orbit_eV_per_atom": -0.657, "band_gap_with_spin_orbit_eV": 0.0, "states_at_fermi_level_with_spin_orbit_per_eV_per_atom": 0.21, "dimensions_of_bonding": 3, "is_polar": false, "nearest_neighbours_Å": {"Hf–Ru": 2.78, "Ru–Sn": 2.78}, "neighbours": {"Hf": "8 Ru (4 at 2.78 and 4 at 2.81 Å), 1 Sn at 3.15 Å and 5 Hf (1 at 3.23 and 4 at 3.24 Å)", "Ru1": "8 Hf at 2.81 Å and 6 Ru (2 at 3.19 and 4 at 3.24 Å)", "Ru2": "4 Hf at 2.78 Å, 4 Sn at 2.78 Å and 6 Ru (1 at 3.16, 1 at 3.19 and 4 at 3.24 Å)", "Sn": "8 Ru at 2.78 Å, 2 Hf at 3.15 Å and 4 Sn at 3.24 Å"}, "lowest_mixture_of_other_formulas": [{"formula": "Ru2HfSn", "space_group": "Fm-3m", "share_of_atoms": 0.667, "formation_energy_eV_per_atom": -0.683, "structure_is_from": "the Materials Project"}, {"formula": "HfRu", "space_group": "Pm-3m", "share_of_atoms": 0.333, "formation_energy_eV_per_atom": -0.864, "structure_is_from": "the Materials Project"}], "energy_above_that_mixture_meV_per_atom": 92}, "notes_on_the_results": {"notes": ["The states at the Fermi level are averaged over about 0.1 eV. Its bands overlap so little that this average may be what gives it most of them, so they and the Sommerfeld coefficient are only rough.", "No lower state came from starting with parallel spins.", "It has no gap, as the valence and conduction bands overlap, by at least 0.13 eV.", "With spin–orbit coupling it has no gap, as the valence and conduction bands overlap by at least 0.13 eV. Without it there is none, as they overlap by at least 0.13 eV. The two overlaps come from different k-points, so a change in them needn't all be the coupling's."]}, "run_times": {"relaxation_and_ground_state": ["The learned potential PET-MAD, first guess at the structure, which DFT may not use (6 atoms): 13 s on 4 vCPUs (Intel Xeon).", "r²SCAN single point, 5 runs (6 atoms): from 7 s (100 k-points, spin-polarised) to 17 s (864 k-points) on 4 vCPUs, summing to 57 s.", "r²SCAN relaxation, 2 runs (6 atoms): 10 s (243 k-points, 5 steps) and 16 s (384 k-points, 4 steps) on 4 vCPUs.", "r²SCAN single point with band energies, 3 runs (6 atoms, 432 k-points): from 9 s (bands at 46 k-points) to 14 s (bands at 32 k-points) on 4 vCPUs, summing to 37 s.", "r²SCAN single point with band energies (6 atoms, 432 k-points, bands at 643 k-points): 18 s on 16 vCPUs (Intel Xeon).", "r²SCAN single point with density of states (6 atoms, 243 k-points, 1,944-point k-mesh for the density of states): 8 s on 4 vCPUs (AMD EPYC).", "r²SCAN+SOC single point with density of states (6 atoms, 243 k-points, 1,944-point k-mesh for the density of states): 54 s on 16 vCPUs (AMD EPYC).", "r²SCAN+SOC single point with band energies (6 atoms, 243 k-points, bands at 10 k-points): 14 s on 4 vCPUs (AMD EPYC).", "Together these used 30 vCPU-minutes."]}}